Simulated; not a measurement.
{"formula": "Sr2Ag(BO3)2", "space_group": "C2/m", "property": "phonon spectrum", "method": {"name": "harmonic phonons by finite displacements in r²SCAN", "program": "The DFT code for the forces and phonopy 4.13 for the interpolation, with our own scripts for the force constants and sums", "known_error": "In our tests of r²SCAN on magnetic insulators, mostly with a U, the highest optical frequency at Γ, without any longitudinal shift, was typically 1% from the measured one and at worst 35% (17 crystals), and the entropy, which lacks the spins' part, up to 22% too low (4)."}, "notes": ["The force constants are from frozen waves at 8 distinct wavevectors, on a superlattice that is at least 10 Å across.", "Its magnetic state has less symmetry than its space group, as has any distortion that comes with it, which can split modes, and where it makes two kinds of one named point, the softer is listed.", "The sums over the modes are given whether or not the crystal survives to each temperature, and leave out anharmonicity, thermal expansion and the spins' part.", "An instability between the calculated wavevectors could be missed, as could a weak one to a uniform strain.", "The Debye temperature is that of a Debye spectrum with the same mean frequency, and can lie far from the usual one, which rests on the sound waves.", "The dispersion's lines are in the reciprocal axes of the conventional cell, and run from Γ up to the wave that doubles the primitive cell. A point with * is interpolated, which is least sure for the lowest branches, and can make a real mode imaginary. The moments make some equivalent directions unlike. Each line is only one of those, and its indices don't say which. Without the LO–TO splitting, its longitudinal modes may be too low at ζ = 0, and any interpolated point is less sure.", "Wavevectors q are in the reciprocal axes of the conventional cell.", "The remaining notes are on the crystal's structure and ground state.", "r²SCAN can choose the wrong magnetic order, or give one to a crystal that really has none."], "caution": "Some of these results are doubtful; see the notes after them.", "values": {"has_imaginary_modes": false, "highest_frequency_cm-1": 1386, "optical_frequencies_at_gamma_cm-1": [117, 117, 118, 121, 127, 152, 156, 156, 176, 183, 201, 228, 249, 259, 293, 326, 336, 394, 562, 575, 577, 600, 712, 765, 922, 923, 1143, 1146, 1317, 1341], "frequencies_at_zone_boundary_cm-1": {"q = (1, 0, 0)": [43, 88, 90, 92, 105, 118, 120, 139, 159, 163, 164, 204, 213, 214, 234, 247, 266, 290, 333, 336, 399, 559, 580, 591, 609, 712, 766, 920, 921, 1137, 1148, 1352, 1385], "q = (1, 0, 1/2)": [61, 64, 90, 93, 101, 114, 130, 148, 162, 170, 179, 188, 204, 217, 223, 258, 265, 306, 314, 367, 384, 566, 572, 596, 602, 737, 750, 919, 923, 1134, 1152, 1352, 1380], "q = (1/2, 1/2, 0)": [67, 82, 82, 106, 110, 126, 132, 143, 155, 173, 184, 189, 197, 231, 242, 249, 262, 300, 318, 318, 410, 571, 573, 581, 588, 708, 767, 902, 914, 1145, 1162, 1320, 1350], "q = (0, 0, 1/2)": [70, 72, 75, 84, 112, 118, 127, 144, 145, 159, 169, 170, 187, 198, 204, 258, 272, 309, 331, 367, 386, 568, 570, 584, 595, 744, 753, 920, 925, 1141, 1148, 1311, 1365], "q = (1/2, 1/2, 1/2)": [76, 76, 87, 101, 116, 130, 140, 142, 143, 170, 186, 187, 203, 226, 250, 255, 271, 290, 298, 309, 420, 562, 580, 580, 590, 736, 748, 906, 910, 1143, 1164, 1329, 1334]}, "dispersion_cm-1": {"(ζ, 0, 0)": {"ζ = 0": [0, 0, 0, 117, 117, 118, 121, 127, 152, 155, 156, 176, 183, 201, 228, 249, 259, 293, 326, 336, 394, 562, 575, 577, 600, 712, 765, 922, 923, 1143, 1146, 1317, 1341], "ζ = 1/2*": [40, 45, 76, 99, 112, 117, 125, 142, 145, 156, 158, 186, 200, 216, 230, 242, 268, 291, 326, 339, 397, 560, 578, 580, 606, 712, 766, 918, 923, 1139, 1148, 1340, 1359], "ζ = 1": [43, 88, 90, 92, 105, 118, 120, 139, 159, 163, 164, 204, 213, 214, 234, 247, 266, 290, 333, 336, 399, 559, 580, 591, 609, 712, 766, 920, 921, 1137, 1148, 1352, 1385]}, "(0, ζ, 0)": {"ζ = 0": [0, 0, 0, 117, 117, 118, 121, 127, 152, 155, 156, 176, 183, 201, 228, 249, 259, 293, 326, 336, 394, 562, 575, 577, 600, 712, 765, 922, 923, 1143, 1146, 1317, 1341], "ζ = 1/2*": [63, 78, 90, 111, 120, 128, 139, 143, 150, 154, 187, 187, 202, 223, 239, 246, 286, 286, 315, 321, 410, 568, 574, 584, 588, 708, 767, 901, 917, 1145, 1164, 1320, 1347], "ζ = 1": [43, 88, 90, 92, 105, 118, 120, 139, 159, 163, 164, 204, 213, 214, 234, 247, 266, 290, 333, 336, 399, 559, 580, 591, 609, 712, 766, 920, 921, 1137, 1148, 1352, 1385]}, "(0, 0, ζ)": {"ζ = 0": [0, 0, 0, 117, 117, 118, 121, 127, 152, 155, 156, 176, 183, 201, 228, 249, 259, 293, 326, 336, 394, 562, 575, 577, 600, 712, 765, 922, 923, 1143, 1146, 1317, 1341], "ζ = 1/4*": [37, 42, 82, 97, 105, 116, 133, 134, 143, 152, 167, 176, 185, 199, 218, 254, 267, 301, 330, 349, 390, 564, 573, 580, 598, 724, 762, 920, 924, 1142, 1147, 1312, 1354], "ζ = 1/2": [70, 72, 75, 84, 112, 118, 127, 144, 145, 159, 169, 170, 187, 198, 204, 258, 272, 309, 331, 367, 386, 568, 570, 584, 595, 744, 753, 920, 925, 1141, 1148, 1311, 1365]}}, "density_of_states": {"bin_width_cm-1": 100, "percent_of_modes": [10, 27, 17, 8, 1, 12, 1, 6, 0, 6, 0, 6, 0, 6]}, "mean_frequency_cm-1": 443, "mean_frequency_by_element_cm-1": {"Ag": 152, "Sr": 129, "B": 880, "O": 451}, "debye_temperature_of_the_mean_frequency_K": 851, "widest_gap_cm-1": 207, "branch_groups": [{"branches": 21, "range_cm-1": [0, 420], "kinetic_energy_percent": {"O": 52, "Sr": 29, "Ag": 14}}, {"branches": 4, "range_cm-1": [559, 609], "kinetic_energy_percent": {"O": 90}}, {"branches": 2, "range_cm-1": [708, 767], "kinetic_energy_percent": {"B": 77, "O": 23}}, {"branches": 2, "range_cm-1": [901, 927], "kinetic_energy_percent": {"O": 99}}, {"branches": 2, "range_cm-1": [1134, 1164], "kinetic_energy_percent": {"B": 74, "O": 26}}, {"branches": 2, "range_cm-1": [1311, 1386], "kinetic_energy_percent": {"B": 73, "O": 27}}], "zero_point_energy_meV_per_atom": 82.5, "vibrational_free_energy_meV_per_atom": {"50 K": 82, "100 K": 80, "200 K": 69, "298 K": 51, "600 K": -38, "1000 K": -208}, "vibrational_entropy_J_per_K_mol_atoms": {"50 K": 1.8, "100 K": 6.3, "200 K": 14.5, "298 K": 20.9, "600 K": 34.7, "1000 K": 46.4}, "isochoric_heat_capacity_J_per_K_mol_atoms": {"50 K": 3.9, "100 K": 9.1, "200 K": 14.5, "298 K": 17.5, "600 K": 21.8, "1000 K": 23.6}, "isochoric_specific_heat_at_298_K_J_per_g_K": 0.479, "mean_on_site_force_constant_N_per_m": {"Ag": 216, "Sr": 102, "B": 596, "O": 286}, "rms_displacement_along_one_axis_at_298_K_Å": {"Ag": 0.09, "Sr": 0.096, "B": 0.091, "O": 0.109}, "rms_displacement_along_one_axis_at_0_K_Å": {"Ag": 0.038, "Sr": 0.042, "B": 0.055, "O": 0.062}, "rms_displacement_by_axis_at_298_K_Å": {"Ag": {"a": 0.112, "b": 0.072, "c": 0.078}, "Sr": {"a": 0.106, "b": 0.096, "c": 0.09}, "B": {"a": 0.111, "b": 0.076, "c": 0.085}, "O": {"a": 0.128, "b": 0.095, "c": 0.111}}}, "structure": {"cell": {"a": 9.93, "b": 5.082, "c": 6.097, "beta": 115.68}, "sites": [["Ag", "2a", 0, 0, 0], ["Sr", "4i", 0.1996, 0, 0.7], ["B", "4i", 0.4793, 0, 0.2474], ["O", "4i", 0.3291, 0, 0.1569], ["O", "8j", 0.0641, 0.27, 0.2985]], "relaxed_in": "r²SCAN", "starting_structure": "a calculated one, made by putting other elements into a structure from the Materials Project or the Crystallography Open Database and relaxing it with the learned potential PET-OMat"}, "ground_state": {"method": "r²SCAN", "program": "dft", "energy_above_hull_meV_per_atom": 13, "magnetic_order": "antiferromagnetic"}, "notes_on_the_results": {"notes": ["No Born charges could be had, so the LO–TO splitting is left out near Γ, and the top of each band of modes may be too low. So may the highest frequency, and any gap between the bands may be too wide or not be real.", "The zone's boundary is listed only where a wave doubles the cell. The softest mode there has 64% of its kinetic energy on Sr and 36% on O.", "The forces are those of its calculated antiferromagnetic order at 0 K.", "The remaining notes are on the crystal's structure and ground state.", "Without a U, the gap in r²SCAN of a compound with moments on an open d shell can be several times too narrow."]}, "run_times": {"this_property": ["r²SCAN single point, 163 runs (spin-polarised): from 22 s (22 atoms, 192 k-points) to 95 s (44 atoms, 96 k-points) on 16 vCPUs, summing to 2.6 h.", "PBEsol+U single point, 4 runs (22 atoms, spin-polarised): from 8 s (18 k-points, light settings) to 19 s (36 k-points) on 4 vCPUs (AMD EPYC), summing to 52 s.", "PBEsol+U single point, 2 runs (22 atoms, 144 k-points, spin-polarised): 17 to 19 s each on 16 vCPUs (AMD EPYC).", "PBEsol+U search for the lowest filling of the orbitals, 2 runs (22 atoms, 12 k-points, spin-polarised, light settings): 12 to 16 s each on 4 vCPUs (AMD EPYC).", "PBEsol+U relaxation (22 atoms, 72 k-points, spin-polarised, 7 steps): 19 s on 16 vCPUs (AMD EPYC).", "PBEsol+U single point with band energies, 3 runs (22 atoms, 144 k-points, spin-polarised): from 13 s (bands at 15 k-points) to 46 s (bands at 275 k-points) on 16 vCPUs (AMD EPYC), summing to 85 s.", "PBEsol+U DFPT permittivity and Born charges with their ground state (22 atoms, 144 k-points, 864-point k-mesh for the field's response in a reduced basis, spin-polarised): 9.5 min on 32 vCPUs (Intel Xeon).", "PBEsol+U DFPT permittivity and Born charges with their ground state, out of memory (22 atoms, 576 k-points, spin-polarised): 44 min on 32 vCPUs (AMD EPYC).", "phonopy, phonon spectrum and thermal properties from given force constants (11 atoms): 2 s on 4 vCPUs (Intel Xeon).", "phonopy, phonon density of states from given force constants (11 atoms): 2 s on 4 vCPUs (Intel Xeon).", "phonopy, phonon dispersion from given force constants (11 atoms): 1 s on 4 vCPUs (Intel Xeon).", "Together these used 71 vCPU-hours."]}}